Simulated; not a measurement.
{"formula": "Tl3Zn2PdF9", "space_group": "P-3m1", "property": "electric field gradients and quadrupole couplings", "method": {"name": "r²SCAN", "program": "dft", "known_error": "In our tests on 74 crystals, none a known magnet or with a U, 83 quadrupole couplings lay typically 10% from the measured ones, but small ones can be far off, and in four salts with nearly degenerate d orbitals Fe's Mössbauer splittings were mostly 1.6 to 3 times too large."}, "notes": ["The gradients are for atoms at rest. Vzz is the tensor's principal value of largest size. A coupling is the size of eQVzz/h, for the isotope's tabulated quadrupole moment Q (Stone, IAEA, INDC(NDS)-0833, 2021). A site's number counts its element's sites in the structure's order.", "Spin–orbit coupling is left out, which can move the gradients at and beside Tl. In our tests it moved some heavy elements' by next to nothing, and Bi's in Bi₂Se₃ by over half.", "We haven't compared a gradient at Tl1 and Tl2 with measurement, so the known error doesn't cover it.", "The gradients are those of the magnetic state, whose order, uneven filling of the orbitals or slight distortion can give a site a gradient or an asymmetry that the structure's symmetry forbids. Where it makes a site's atoms differ, the largest is given. An NQR line leaves out the hyperfine field of that order, which would split it.", "The remaining notes are on the crystal's structure and ground state.", "r²SCAN can choose the wrong magnetic order, or give one to a crystal that really has none."], "caution": "The crystal's structure or ground state is in some doubt; see the notes after the results.", "structure": {"cell": {"a": 5.908, "c": 7.256}, "sites": [["Tl", "1a", 0, 0, 0], ["Tl", "2d", "1/3", "2/3", 0.337], ["Zn", "2d", "1/3", "2/3", 0.8432], ["Pd", "1b", 0, 0, 0.5], ["F", "3e", 0.5, 0, 0], ["F", "6i", 0.1731, 0.8269, 0.6769]], "relaxed_in": "r²SCAN", "starting_structure": "a calculated one from the Alexandria database"}, "values": {"sites": {"Tl1": {"Vzz_1e21_V_per_m2": 0.26, "asymmetry": 0.02}, "Tl2": {"Vzz_1e21_V_per_m2": 0.058, "asymmetry": 0.35}, "Zn": {"Vzz_1e21_V_per_m2": 0.142, "asymmetry": 0.33, "Vzz_axis": "along c", "isotope": "67Zn", "quadrupole_coupling_size_MHz": 0.42, "highest_NQR_line_MHz": 0.123}, "Pd": {"Vzz_1e21_V_per_m2": null}, "F1": {"Vzz_1e21_V_per_m2": 9.53, "asymmetry": 0.0}, "F2": {"Vzz_1e21_V_per_m2": 11.3, "asymmetry": 0.0}}}, "ground_state": {"method": "r²SCAN", "program": "dft", "energy_above_hull_meV_per_atom": 6, "magnetic_order": "antiferromagnetic"}, "notes_on_the_results": {"notes": ["In 10²¹ V/m², Vzz comes out as +0.1 (asymmetry 0.74) at Pd. That isn't given as a value, since it's what is left of large parts that cancel, on which our codes have disagreed.", "The remaining notes are on the crystal's structure and ground state.", "A non-collinear magnetic order, of which none was calculated, is likely to be lower.", "Without a U, the gap in r²SCAN of a compound with moments on an open d shell can be several times too narrow."]}, "run_times": {"this_property": ["r²SCAN single point with electric field gradients (30 atoms, 144 k-points, spin-polarised): 56 s on 16 vCPUs (Intel Xeon)."]}}